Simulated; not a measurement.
{"formula": "PbTi4(PO4)6", "space_group": "R-3", "property": "band gap under pressure", "method": {"name": "r²SCAN, from cells of slightly less and more volume with the shape and atoms relaxed, at 0 K", "program": "dft", "known_error": "In our tests of r²SCAN on nine mostly stiff crystals without moments, the gap's dE/d ln V was on average 1.0 eV from the measured one and its dE/dP 7 meV per GPa, though a soft crystal's error per GPa can be many times that."}, "notes": ["The slopes leave out spin–orbit coupling, which can change them.", "The remaining notes are on the crystal's structure and ground state.", "In a wide-gap oxide of Ti, V, Nb, Ta, Mo or W, the gap in r²SCAN is typically 0 to 15% below the measured edge of absorption, by our tests."], "caution": "Some of these results are doubtful; see the notes after them.", "structure": {"cell": {"a": 8.339, "c": 22.755}, "sites": [["Pb", "3a", 0, 0, 0], ["Ti", "6c", 0, 0, 0.1497], ["Ti", "6c", 0, 0, 0.3544], ["P", "18f", 0.0025, 0.2848, 0.7482], ["O", "18f", 0.0114, 0.1878, 0.0916], ["O", "18f", 0.0171, 0.8205, 0.1945], ["O", "18f", 0.0693, 0.217, 0.3999], ["O", "18f", 0.0755, 0.2174, 0.6979]], "relaxed_in": "r²SCAN", "starting_structure": "a calculated one from the Materials Project"}, "values": {"gap_slope_with_pressure_meV_per_GPa": null, "gap_slope_with_log_volume_eV": null, "least_direct_gap_slope_with_log_volume_eV": null, "hydrostatic_bulk_modulus_GPa": 63.9}, "ground_state": {"method": "r²SCAN", "program": "dft", "energy_above_hull_meV_per_atom": 0, "band_gap_eV": 3.35, "band_gap_with_spin_orbit_eV": 3.34, "magnetic_order": "none"}, "notes_on_the_results": {"notes": ["With 2% less and more volume (steps of 0.02 in ln V), and the shape and atoms relaxed, the pressure changes by +1.25 and −1.30 GPa, which is a bulk modulus of 63.9 GPa. Each 1% of volume changes a by 0.49% and c by 0.03%.", "The r²SCAN gap changes by +9 meV when squeezed and by −69 meV when stretched. Those make no single slope. The squeezed side alone gives a dE/d ln V of −0.46 eV and the stretched side −3.43, and neither counts as a result.", "The least direct gap changes by +10 meV when squeezed and by −66 meV when stretched. Those make no single slope. The squeezed side alone gives a dE/d ln V of −0.49 eV and the stretched side −3.31, and neither counts as a result."]}, "run_times": {"this_property": ["r²SCAN relaxation in a fixed cell, 5 runs (35 atoms, 98 k-points): from 21 s (4 steps) to 32 s (6 steps) on 16 vCPUs (AMD EPYC), summing to 2.3 min.", "r²SCAN single point with band energies, 3 runs (35 atoms, 25 k-points, bands at 32 k-points): 10 to 12 s each on 16 vCPUs (AMD EPYC), summing to 33 s.", "Together these used 45 vCPU-minutes."]}}